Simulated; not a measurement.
{"formula": "CsYHgSe3", "space_group": "Cmcm", "property": "large polarons", "method": {"name": "r²SCAN+rVV10, by Fröhlich's model and Feynman's solution of it, from the band masses, the Born charges and the vibrations at Γ, with the response to a field in r²SCAN", "program": "dft", "known_error": "In our tests on six simple semiconductors and halides, the electrons' coupling lay within 20% of the value that follows from measurements in five (listed by Devreese, arXiv:cond-mat/0004497) and was half of it in CuCl (whose measured phonon we took from memory), and holes, edges of d or f bands and compounds of Pb, Bi or Po weren't tested."}, "notes": ["Spin–orbit coupling is left out. Where an edge is made of the levels of Hg or Se, other than s levels, it can change that carrier's mass severalfold, and the other values change with the mass.", "Masses are in electron masses, at the polar phonons' energy from each band edge, and α is the Fröhlich coupling. The model leaves out short-range forces, which can trap a carrier whatever its α.", "The remaining notes are on the crystal's structure and ground state.", "The gap in r²SCAN+rVV10 is typically 20 to 30% too narrow, by our tests."], "values": {"electron_frohlich_coupling": 1.36, "electron_polaron_binding_meV": 28, "electron_polaron_mass_m_e": 0.34, "hole_frohlich_coupling": 2.22, "hole_polaron_binding_meV": 45, "hole_polaron_mass_m_e": 1.0, "mean_longitudinal_polar_phonon_meV": 20}, "structure": {"cell": {"a": 4.237, "b": 15.836, "c": 11.044}, "sites": [["Cs", "4c", 0, 0.2563, 0.25], ["Y", "4a", 0, 0, 0], ["Hg", "4c", 0, 0.549, 0.25], ["Se", "4c", 0, 0.9401, 0.25], ["Se", "8f", 0, 0.3777, 0.5401]], "relaxed_in": "r²SCAN+rVV10", "starting_structure": "a measured one from the Crystallography Open Database"}, "ground_state": {"method": "r²SCAN+rVV10", "program": "dft", "energy_above_hull_meV_per_atom": 0, "magnetic_order": "none"}, "notes_on_the_results": {"notes": ["ε∞ is 5.62 and ε₀ is 12.6, and 1/ε∞ − 1/ε₀, as a mean over directions, is 0.0975. The longitudinal polar modes that screen most lie between 10 and 26 meV.", "Electrons, at Γ: the conductivity mass is 0.27, and α uses ⟨√m⟩² = 0.27. Summed over the polar modes, α is 1.36, and with a mean phonon of 20 meV the length √(ħ/2mω) is 26.3 Å. The polaron is bound by 27.8 meV, and its mass is 0.34.", "Holes, at Γ: the conductivity mass is 0.51, and α uses ⟨√m⟩² = 0.73. Summed over the polar modes, α is 2.22, and with a mean phonon of 20 meV the length √(ħ/2mω) is 16.3 Å. The polaron is bound by 45.4 meV, and its mass is 1.0. With the band's anisotropy, the coupling is taken to add to the polaron's mass as α = 3.27 would in a round band. By direction and band, the masses run from about 0.19 to 2.7 or more, so one mass stands for them only roughly."]}, "run_times": {"this_property": ["r²SCAN+rVV10 finite-difference Γ-point phonons with their ground state (12 atoms, 40 k-points): 59 s on 16 vCPUs (AMD EPYC).", "r²SCAN DFPT permittivity and Born charges with their ground state (12 atoms, 40 k-points, further k-points of its own for the field's response): 2.2 min on 16 vCPUs (Intel Xeon).", "r²SCAN+rVV10 single point with band energies (12 atoms, 24 k-points, bands at 56 k-points): 13 s on 16 vCPUs (AMD EPYC).", "Together these used 55 vCPU-minutes."]}}